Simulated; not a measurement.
{"material": "amorphous SiO₂/largely crystalline HfO₂ with an oxide layer of 75% Lu and 25% Ge", "family": "dipole layers between amorphous silica and largely crystalline hafnia", "design": {"dopant": "Ge", "codopant": "Lu", "share": 75}, "added_cations_1e14_per_cm2": {"Ge": 1.81, "Lu": 5.44}, "method": "Learned potentials made this structure. NEP89 quenched the two films, and PET-MAD relaxed them, and then, with every mass set to 25 u, melted the middle of the stack at 5000 K, held it at 3200 K for 4.5 ps, cooled it to 1400 K in 9 ps and then to 100 K, and relaxed it. r²SCAN at 500 eV (PAW, Γ point, dipole correction) then relaxed it for up to 12 steps, towards 0.12 eV/Å. Atoms tagged 0 stayed where the potentials put them, and those tagged 2 moved as one body. The undoped stacks' and crystalline oxides' values were calculated beforehand in the DFT code, with the same PAW files. A threshold shift is the vacuum step of a blank, which is the same stack with a layer of HfO₂, less this stack's.", "check_against_measurements": "This method missed its check: for six elements, differences between mean shifts were 0.32 V off, where 0.25 was allowed and predicting no change gives 0.44. That supports a large change's direction, and not its size. The other quantities are unchecked. No measured shift was compared for Ge. No measured shift was compared for Lu.", "limits": "There is no silicon channel, gate metal or fixed charge, and the layer was put at the interface by hand. The potentials have no explicit long-range electrostatics. PET-MAD's energies favour large dipoles more than r²SCAN's do, so it probably exaggerates differences between layers. The slab's free faces can set its gap. The melt's height is fixed by an assumed volume for each oxide, which the added thickness mostly repeats.", "note": "This is one small glass. Its step scatters from glass to glass by 0.6 to 1.2 V, depending on the layer, so only the mean of many is a prediction. A state's shares are as the DFT code divides it among the atoms, and another division would give other shares.", "zero_of_the_shifts": "The blank only adds HfO₂ to HfO₂, which should shift nothing, yet its vacuum step lies 0.26 ± 0.05 V from that of the stack with no layer, for an unknown cause. So the zero of these shifts is unsure by about that much, and those from the blank were mostly more negative than the measured ones. This layer's mean shift is negative from the blank and positive from the stack with no layer, so the calculation doesn't show which way it moves a threshold.", "threshold_shift_of_all_cells_V": {"mean": -0.256, "standard_error": 0.082, "cells": 127, "mean_from_the_stack_with_no_layer": 0.015}, "r2SCAN": {"vacuum_step_hafnia_less_silica_eV": 0.049, "slab_gap_eV": 3.791, "highest_filled_state_shares": {"O": 0.95, "Si": 0.0, "Hf": 0.05, "Ge": 0.0, "Lu": 0.0}, "lowest_empty_state_shares": {"O": 0.65, "Si": 0.13, "Hf": 0.07, "Ge": 0.12, "Lu": 0.04}, "threshold_shift_V": -1.744, "largest_force_left_eV_per_angstrom": 0.084, "dopants": {"Ge": {"effective_coordination_number": 3.92, "oxygen_bond_angstrom": 1.745, "share_of_its_oxygens_on_Si": 0.38, "share_of_its_oxygens_on_Hf": 0.62}, "Lu": {"effective_coordination_number": 5.35, "oxygen_bond_angstrom": 2.213, "share_of_its_oxygens_on_Si": 0.56, "share_of_its_oxygens_on_Hf": 0.48}}, "Si_O_Si_bridges": 42, "oxygens_on_one_Si": 12, "O_O_bonds": 0}, "structure_from_the_learned_potentials": {"cell_angstrom": [10.5, 10.5, 29.0], "elements": "O O O O O Si Si O O O O O O O Si O O Si O O O Si Si Si Si O O Si O O O Si O Si O O O O O O O Si O O O Si O Si O O Si Si O O Si O Si O O Si Si O O O Si O Si O O Si O Si O O O O Hf Hf O Hf Hf O O O O O O O O Hf O O Hf Hf O Hf O Hf Hf O O O Hf O Hf Hf O Hf O Hf O O O O Hf O Hf Hf O Hf O Hf O Hf O O O O O O O O O O O O O O O Hf Hf Hf O O Ge Ge O O O Lu Lu Lu O O O O Lu O O Lu O O O Lu O", "tags": "000100001100000111100001011101001111100100100110101111101101001110011110211212212211111222212122211111211222112122121222111211122212112221212112111111111111111111111", "positions_angstrom": [[8.595, 2.858, 5.193], [7.49, 2.323, 7.503], [4.572, 2.184, 7.788], [5.024, 6.608, 14.789], [8.938, 7.068, 8.445], [7.246, 3.088, 6.094], [4.482, 1.883, 6.198], [7.182, 4.684, 6.377], [7.238, 3.662, 11.858], [5.38, 10.389, 8.954], [0.291, 10.341, 7.858], [3.583, 8.041, 5.741], [9.866, 8.601, 6.152], [5.073, 6.066, 6.305], [10.054, 2.414, 5.795], [9.834, 4.181, 11.607], [1.766, 4.298, 11.871], [4.819, 1.429, 9.194], [2.806, 3.432, 14.587], [5.875, 2.416, 5.514], [7.478, 7.368, 6.343], [3.532, 6.531, 6.345], [8.811, 2.454, 8.425], [4.518, 7.025, 13.312], [6.568, 6.095, 6.88], [8.561, 3.669, 9.418], [3.322, 0.877, 9.637], [2.5, 2.045, 15.369], [2.935, 6.519, 7.866], [3.406, 5.022, 10.002], [10.207, 0.818, 5.457], [3.209, 9.513, 6.329], [4.523, 3.765, 12.022], [0.223, 9.966, 11.618], [1.575, 9.118, 11.865], [3.533, 0.386, 12.344], [8.978, 1.145, 9.336], [2.65, 5.409, 5.532], [6.499, 6.269, 8.501], [5.675, 2.182, 10.345], [4.184, 0.282, 5.953], [2.167, 3.931, 6.073], [0.938, 5.512, 9.658], [8.343, 9.506, 7.97], [10.048, 2.59, 7.405], [7.678, 6.85, 9.468], [3.705, 1.012, 15.47], [9.527, 10.202, 8.867], [8.098, 5.81, 10.616], [0.786, 3.398, 5.369], [3.354, 4.775, 11.624], [3.153, 9.397, 11.982], [10.039, 9.471, 10.215], [3.742, 8.854, 10.539], [0.568, 5.238, 11.217], [2.064, 4.099, 7.707], [3.848, 9.844, 9.272], [3.825, 8.533, 13.259], [1.741, 9.798, 5.733], [8.36, 4.268, 10.871], [8.673, 8.107, 7.175], [3.147, 9.31, 7.931], [0.243, 6.623, 11.952], [5.68, 7.059, 12.19], [6.911, 8.087, 11.985], [3.262, 2.797, 5.668], [2.335, 5.307, 8.778], [7.254, 8.121, 10.38], [9.773, 9.272, 12.814], [5.806, 2.795, 11.848], [6.63, 9.548, 12.586], [0.245, 10.005, 6.268], [3.991, 2.73, 23.74], [8.214, 10.008, 18.365], [5.346, 2.833, 20.164], [1.55, 2.73, 23.801], [9.19, 0.987, 19.59], [2.699, 4.479, 23.375], [9.199, 7.979, 21.786], [6.322, 9.886, 17.26], [0.111, 6.228, 22.276], [9.24, 9.734, 23.737], [5.047, 6.202, 20.16], [4.618, 6.044, 17.616], [0.636, 8.639, 17.746], [2.647, 0.153, 18.822], [2.036, 2.672, 16.846], [9.239, 2.734, 23.739], [6.798, 2.731, 23.794], [2.698, 0.979, 23.374], [6.479, 0.982, 21.976], [7.29, 7.975, 16.778], [7.945, 4.481, 23.368], [4.079, 4.428, 19.618], [1.55, 9.728, 23.799], [0.112, 2.731, 22.27], [9.202, 0.987, 21.783], [10.019, 5.454, 15.887], [1.27, 2.925, 18.668], [0.13, 9.914, 20.11], [8.004, 5.426, 15.461], [8.906, 1.774, 13.886], [2.698, 7.978, 23.376], [5.694, 1.076, 18.149], [0.948, 6.457, 18.409], [5.36, 6.232, 22.266], [6.475, 4.482, 21.977], [7.946, 7.98, 23.368], [5.038, 9.739, 20.166], [6.461, 3.047, 17.792], [3.951, 0.982, 21.789], [9.315, 10.03, 15.694], [6.799, 6.232, 23.792], [3.992, 9.734, 23.746], [9.17, 8.684, 17.114], [3.95, 7.985, 21.789], [4.348, 7.947, 19.473], [7.948, 0.982, 23.366], [1.227, 0.98, 21.985], [0.114, 9.729, 22.27], [2.234, 4.888, 18.88], [8.956, 4.442, 19.523], [2.792, 2.619, 19.892], [5.361, 2.731, 22.267], [9.602, 6.712, 17.474], [1.491, 5.8, 16.527], [10.338, 2.777, 20.165], [1.225, 4.482, 21.989], [1.552, 6.229, 23.807], [3.994, 6.232, 23.743], [4.427, 3.422, 17.914], [6.799, 9.732, 23.794], [4.847, 8.75, 17.738], [10.312, 5.992, 20.02], [9.196, 4.487, 21.784], [3.948, 4.485, 21.786], [9.24, 6.23, 23.748], [7.978, 2.533, 19.253], [1.227, 7.975, 21.988], [4.237, 1.128, 19.641], [5.36, 9.732, 22.271], [6.257, 6.142, 16.428], [10.228, 4.247, 17.94], [6.476, 7.982, 21.977], [9.767, 7.503, 13.114], [1.446, 9.47, 19.048], [8.058, 7.319, 12.893], [7.805, 2.343, 16.424], [10.043, 3.714, 14.93], [7.548, 3.45, 14.653], [9.868, 1.669, 16.03], [3.395, 4.626, 16.374], [10.227, 7.098, 14.702], [3.42, 6.035, 12.629], [6.444, 10.293, 15.349], [10.48, 1.298, 18.088], [4.858, 0.262, 13.947], [5.852, 4.134, 15.969], [7.306, 4.871, 18.364], [0.413, 2.582, 13.169], [0.304, 1.025, 11.799], [6.023, 1.958, 13.207], [1.134, 1.372, 14.763], [8.113, 10.369, 13.949], [2.325, 7.873, 19.355]]}, "structure_after_r2SCAN": {"cell_angstrom": [10.5, 10.5, 29.0], "elements": "O O O O O Si Si O O O O O O O Si O O Si O O O Si Si Si Si O O Si O O O Si O Si O O O O O O O Si O O O Si O Si O O Si Si O O Si O Si O O Si Si O O O Si O Si O O Si O Si O O O O Hf Hf O Hf Hf O O O O O O O O Hf O O Hf Hf O Hf O Hf Hf O O O Hf O Hf Hf O Hf O Hf O O O O Hf O Hf Hf O Hf O Hf O Hf O O O O O O O O O O O O O O O Hf Hf Hf O O Ge Ge O O O Lu Lu Lu O O O O Lu O O Lu O O O Lu O", "tags": "000100001100000111100001011101001111100100100110101111101101001110011110211212212211111222212122211111211222112122121222111211122212112221212112111111111111111111111", "positions_angstrom": [[8.595, 2.858, 5.193], [7.49, 2.323, 7.503], [4.572, 2.184, 7.788], [4.933, 6.395, 14.758], [8.938, 7.068, 8.445], [7.246, 3.088, 6.094], [4.482, 1.883, 6.198], [7.182, 4.684, 6.377], [7.274, 3.679, 11.797], [5.456, 10.341, 8.824], [0.291, 10.341, 7.858], [3.583, 8.041, 5.741], [9.866, 8.601, 6.152], [5.073, 6.066, 6.305], [10.054, 2.414, 5.795], [9.878, 4.222, 11.518], [1.808, 4.256, 11.782], [4.915, 1.374, 9.139], [3.128, 3.402, 14.276], [5.875, 2.416, 5.514], [7.478, 7.368, 6.343], [3.532, 6.531, 6.345], [8.811, 2.454, 8.425], [4.56, 6.908, 13.285], [6.568, 6.095, 6.88], [8.576, 3.707, 9.367], [3.453, 0.816, 9.653], [2.687, 2.07, 15.079], [2.935, 6.519, 7.866], [3.439, 4.944, 9.929], [10.207, 0.818, 5.457], [3.209, 9.513, 6.329], [4.579, 3.64, 11.869], [0.359, 9.914, 11.464], [1.672, 8.996, 11.674], [3.59, 0.271, 12.278], [8.977, 1.145, 9.34], [2.65, 5.409, 5.532], [6.499, 6.269, 8.501], [5.842, 2.114, 10.236], [4.184, 0.282, 5.953], [2.167, 3.931, 6.073], [0.977, 5.609, 9.678], [8.343, 9.506, 7.97], [10.048, 2.59, 7.405], [7.675, 6.863, 9.46], [3.822, 0.986, 15.324], [9.527, 10.202, 8.867], [8.12, 5.839, 10.607], [0.786, 3.398, 5.369], [3.413, 4.675, 11.545], [3.243, 9.283, 11.906], [10.036, 9.382, 10.151], [3.904, 8.767, 10.478], [0.625, 5.281, 11.233], [2.064, 4.099, 7.707], [3.949, 9.79, 9.238], [3.87, 8.417, 13.196], [1.741, 9.798, 5.733], [8.398, 4.301, 10.823], [8.673, 8.107, 7.175], [3.147, 9.31, 7.931], [0.347, 6.57, 12.134], [5.803, 6.972, 12.252], [6.96, 8.062, 11.968], [3.262, 2.797, 5.668], [2.335, 5.307, 8.778], [7.227, 8.126, 10.349], [9.911, 9.354, 12.717], [5.896, 2.719, 11.747], [6.654, 9.53, 12.509], [0.245, 10.005, 6.268], [4.273, 2.751, 23.373], [8.543, 9.968, 18.012], [5.635, 2.872, 19.768], [1.832, 2.75, 23.434], [9.432, 0.945, 19.227], [2.981, 4.499, 23.008], [9.481, 7.999, 21.419], [6.631, 9.778, 17.062], [0.392, 6.249, 21.909], [9.522, 9.754, 23.37], [5.35, 6.238, 19.842], [4.832, 5.871, 17.49], [0.904, 8.698, 17.333], [2.927, 0.205, 18.41], [2.13, 2.753, 16.481], [9.521, 2.754, 23.372], [7.08, 2.751, 23.427], [2.98, 0.999, 23.007], [6.761, 1.002, 21.608], [7.578, 7.907, 16.495], [8.227, 4.501, 23.001], [4.354, 4.476, 19.209], [1.831, 9.748, 23.432], [0.394, 2.751, 21.903], [9.484, 1.008, 21.416], [10.25, 5.384, 15.747], [1.542, 2.957, 18.367], [0.423, 9.942, 19.75], [8.252, 5.453, 15.243], [9.063, 1.879, 13.48], [2.98, 7.998, 23.009], [5.981, 1.025, 17.829], [1.258, 6.534, 18.12], [5.642, 6.252, 21.899], [6.757, 4.502, 21.61], [8.228, 8.0, 23.001], [5.319, 9.768, 19.793], [6.678, 2.951, 17.48], [4.233, 1.002, 21.422], [9.486, 10.171, 15.368], [7.081, 6.252, 23.425], [4.274, 9.754, 23.379], [9.489, 8.601, 16.598], [4.232, 8.005, 21.422], [4.591, 7.964, 19.21], [8.23, 1.002, 22.999], [1.509, 1.0, 21.618], [0.396, 9.749, 21.903], [2.455, 4.904, 18.556], [9.214, 4.436, 19.201], [3.054, 2.647, 19.574], [5.643, 2.751, 21.9], [9.872, 6.692, 17.307], [1.715, 5.834, 16.213], [10.581, 2.824, 19.805], [1.507, 4.502, 21.622], [1.833, 6.249, 23.44], [4.276, 6.252, 23.376], [4.616, 3.308, 17.553], [7.081, 9.752, 23.427], [5.158, 8.585, 17.431], [10.626, 5.94, 19.677], [9.478, 4.507, 21.417], [4.229, 4.505, 21.419], [9.522, 6.25, 23.381], [8.246, 2.54, 18.89], [1.509, 7.996, 21.62], [4.488, 1.176, 19.274], [5.642, 9.752, 21.904], [6.589, 6.038, 16.42], [10.376, 4.158, 17.536], [6.758, 8.002, 21.61], [9.859, 7.626, 13.14], [1.696, 9.554, 18.624], [8.185, 7.382, 12.823], [8.046, 2.327, 16.088], [10.246, 3.75, 14.618], [7.789, 3.528, 14.382], [10.134, 1.731, 15.797], [3.686, 4.692, 15.984], [10.217, 7.384, 14.804], [3.494, 5.96, 12.495], [6.615, 10.266, 15.182], [10.771, 1.282, 17.792], [4.964, 0.152, 13.851], [6.119, 4.126, 15.719], [7.494, 4.898, 18.015], [0.532, 2.537, 12.86], [0.531, 0.971, 11.479], [6.155, 1.83, 13.051], [1.333, 1.398, 14.437], [8.191, 10.537, 13.723], [2.57, 7.965, 19.004]]}, "run_times": ["melt and quench of 2 cells with the learned potential PET-MAD, 64 runs (165 atoms): 2,014 to 6,081 s each on 4 vCPUs (AMD EPYC, Intel Xeon).", "r²SCAN relaxation, 128 runs (165 atoms): 111 to 1,196 s each on 16 vCPUs (AMD EPYC, Intel Xeon).", "HSE06 single point, 4 runs (165 atoms): 721 to 975 s each on 16 vCPUs (AMD EPYC, Intel Xeon)."]}